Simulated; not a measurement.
{"formula": "Y2CoZn", "space_group": "Amm2", "property": "relaxed structure and formation energy", "method": {"name": "r²SCAN", "program": "dft", "known_error": "On magnetic metals in our tests, it missed measured formation enthalpies by 0.08 eV per atom and volumes by 2% on average. Its competing phases and elements may have used any of our builds. Put on one zero, their energies agreed within 0.13 meV per atom in nine of ten, but about one magnetic run in fifty ended in another state."}, "notes": ["A learned potential took the relaxation's first steps, and DFT finished it. No distortion of lower symmetry was looked for, except any that an order of spins or orbitals brings, so the crystal may be unstable against one.", "The hull is built from a list of measured and predicted phases of these elements, in the same method. Most of those were relaxed by a learned potential and then loosely by DFT, which in a few left the potential's cell as it was.", "In our tests the cohesive energies of 22 transition metals missed by 0.4 eV per atom on average, and a compound carries its elements' errors in proportion.", "The states at the Fermi level are averaged over about 0.1 eV.", "A label such as Y1 counts that element's sites, in the structure's order.", "The formation energy is relative to hcp Y (ferromagnetic in r²SCAN, unlike the real metal; the moments lower that metal by about 40 meV per Y atom), ferromagnetic fcc Co (lower in r²SCAN than its usual form) and hcp Zn.", "r²SCAN puts the magnetic metals Cr, Fe and Co too low in energy beside many of their compounds, so one that has been made can seem unstable, most of all where that element is among its competing phases. In our tests, the formation energies of CoSb, Co₂P, Zr₂Co, HfCo₂, FeGe, FeSi and Cr₃Si lay about 0.1 to 0.2 eV per atom above measured ones, but those of Pt's alloys with Cr or Fe (CrPt₃, FePt, FePt₃ and Fe₃Pt) lay about as far below.", "r²SCAN can give a metal moments that are too large, or that the real one lacks, and can choose the wrong order."], "caution": "Some of these results are doubtful; see the notes after them.", "values": {"formation_energy_eV_per_atom": -0.178, "energy_above_hull_meV_per_atom": 75, "cohesive_energy_eV_per_atom": 3.79, "band_gap_eV": 0.0, "states_at_fermi_level_per_eV_per_atom": 0.65, "unenhanced_sommerfeld_coefficient_mJ_per_K2_per_mol_of_atoms": 1.54, "density_g_per_cm3": 5.71, "volume_Å3_per_atom": 21.97, "magnetic_order": "antiferromagnetic", "kind_of_order_is_decided_in_this_method": false, "net_moment_μB_per_formula_unit": 0.0, "dimensions_of_bonding": 3, "is_polar": true, "nearest_neighbours_Å": {"Co–Zn": 2.61, "Y–Zn": 2.9, "Y–Co": 2.92}, "neighbours": {"Y1": "3 Co (2 at 2.92 and 1 at 3.04 Å), 4 Zn at 3.01 Å and 8 Y (4 at 3.68, 2 at 3.71 and 2 at 3.81 Å)", "Y2": "3 Zn (2 at 2.90 and 1 at 3.06 Å), 4 Co at 3.01 Å and 8 Y (4 at 3.68, 2 at 3.71 and 2 at 3.81 Å)", "Co": "2 Zn at 2.61 Å (115° apart) and 7 Y (2 at 2.92, 4 at 3.01 and 1 at 3.04 Å)", "Zn": "2 Co at 2.61 Å (115° apart) and 7 Y (2 at 2.90, 4 at 3.01 and 1 at 3.06 Å)"}, "shortest_distances_of_other_pairs_Å": {"Co–Co": 3.81, "Zn–Zn": 3.81}, "lowest_mixture_of_other_formulas": [{"formula": "Y4CoZn3", "space_group": "P4/mmm", "share_of_atoms": 0.667, "formation_energy_eV_per_atom": -0.322, "structure_is_from": "Alexandria"}, {"formula": "YCo", "space_group": "R-3m", "share_of_atoms": 0.333, "formation_energy_eV_per_atom": -0.116, "structure_is_from": "the Materials Project"}], "energy_above_that_mixture_meV_per_atom": 75}, "structure": {"cell": {"a": 4.389, "b": 3.812, "c": 10.504}, "sites": [["Y", "2a", 0, 0, 0], ["Y", "2b", 0.5, 0, 0.2846], ["Co", "2a", 0, 0, 0.7102], ["Zn", "2b", 0.5, 0, 0.576]], "relaxed_in": "r²SCAN", "before_relaxation": {"source": "a calculated one from the Alexandria database", "space_group": "Amm2", "cell": {"a": 4.225, "b": 3.864, "c": 10.664}, "sites": [["Y", "2a", 0, 0, 0], ["Y", "2b", 0.5, 0, 0.2812], ["Co", "2a", 0, 0, 0.7048], ["Zn", "2b", 0.5, 0, 0.5745]]}}, "notes_on_the_results": {"notes": ["Another structure of this formula, one built by analogy in space group Fm-3m, lies 51 meV per atom below the crystal. That structure has a formation energy of −0.229 eV per atom and 21.2 Å³ per atom, and is listed with 4 atoms in its primitive cell. On its own mesh of k-points, that structure's gap is zero in r²SCAN.", "The magnetic order is undecided, since the lowest states are too close to rank with confidence.", "Against the structure on which the magnetic orders were first compared, the lowest one's relaxation strains the crystal by up to 2.8%."]}, "run_times": {"relaxation_and_ground_state": ["The learned potential PET-OMat, first guess at the structure, which DFT may not use (4 atoms): 9 s on 4 vCPUs (Intel Xeon).", "r²SCAN single point, 9 runs: from 5 s (4 atoms, 420 k-points, light settings) to 39 s (8 atoms, 192 k-points, spin-polarised, light settings) on 4 vCPUs, summing to 2.9 min.", "r²SCAN single point, 4 runs (spin-polarised): from 16 s (16 atoms, 96 k-points, light settings) to 71 s (8 atoms, 1,280 k-points) on 16 vCPUs, summing to 3.4 min.", "r²SCAN relaxation, 6 runs (spin-polarised): from 14 s (8 atoms, 240 k-points, 6 steps) to 1.7 min (4 atoms, 2,700 k-points, 6 steps) on 16 vCPUs, summing to 4.0 min.", "r²SCAN single point with band energies (8 atoms, 1,280 k-points, bands at 242 k-points, spin-polarised): 48 s on 16 vCPUs (AMD EPYC).", "Together these used 2.4 vCPU-hours."]}}